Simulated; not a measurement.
{"formula": "Th3As4", "space_group": "I-43d", "property": "relaxed structure and formation energy", "method": {"name": "r²SCAN+rVV10", "program": "our DFT code", "known_error": "On compounds with a large volume per atom in our tests, it missed measured formation enthalpies by 0.06 eV per atom and volumes by 1.7% on average. Its competing phases and elements may have used any of our builds. Put on one zero, their energies agreed within 0.13 meV per atom in nine of ten, but about one magnetic run in fifty ended in another state."}, "notes": ["A learned potential took the relaxation's first steps, and DFT finished it. No distortion of lower symmetry was looked for, except any that an order of spins or orbitals brings, so the crystal may be unstable against one.", "The values with spin–orbit coupling rest on a further run, with no atom moved. All the others leave it out. In our tests on ThN and ThTe, the coupling raised the formation energy by 0.01 eV per atom in our DFT code, but by 0.06 and 0.03 in VASP.", "The hull is built from a list of measured and predicted phases of these elements, in the same method. Most of those were relaxed by a learned potential and then loosely by DFT, which in a few left the potential's cell as it was.", "In our tests the cohesive energies of Th to Cm missed by up to 1 eV per atom.", "The formation energy is relative to fcc Th and grey As.", "Our list of phases has no other structure of this formula, so none was compared.", "Thorium has no stable isotope, so this crystal is radioactive.", "With spin–orbit coupling a gap in r²SCAN+rVV10 is usually too narrow, so it needn't be nearer the real one than the gap without."], "caution": "Some of these results are doubtful; see the notes after them.", "structure": {"cell": {"a": 8.872}, "sites": [["Th", "12a", 0.375, 0, 0.25], ["As", "16c", 0.0782, 0.0782, 0.0782]], "relaxed_in": "r²SCAN+rVV10", "before_relaxation": {"source": "a calculated one from the Materials Project", "space_group": "I-43d", "cell": {"a": 8.903}, "sites": [["Th", "12a", 0.375, 0, 0.25], ["As", "16c", 0.0781, 0.0781, 0.0781]]}}, "values": {"formation_energy_eV_per_atom": -1.566, "energy_above_hull_meV_per_atom": 0, "cohesive_energy_eV_per_atom": 6.04, "band_gap_eV": 0.51, "gap_is_direct": false, "least_direct_gap_eV": 0.61, "density_g_per_cm3": 9.47, "volume_Å3_per_atom": 24.94, "magnetic_order": "none", "formation_energy_with_spin_orbit_eV_per_atom": -1.567, "band_gap_with_spin_orbit_eV": 0.38, "least_direct_gap_with_spin_orbit_eV": 0.53, "dimensions_of_bonding": 3, "is_polar": false, "nearest_neighbours_Å": {"Th–As": 3.02}, "neighbours": {"Th": "8 As (4 at 3.02 and 4 at 3.12 Å)", "As": "6 Th (3 at 3.02 and 3 at 3.12 Å)"}, "lowest_mixture_of_other_formulas": [{"formula": "ThAs", "space_group": "Fm-3m", "share_of_atoms": 0.571, "formation_energy_eV_per_atom": -1.603, "structure_is_from": "the Materials Project"}, {"formula": "ThAs2", "space_group": "Pnma", "share_of_atoms": 0.429, "formation_energy_eV_per_atom": -1.236, "structure_is_by_analogy": true}], "energy_above_that_mixture_meV_per_atom": -120}, "measured": ["The measured band gap is 0.43 eV, at an unstated temperature, taken here to be of the form with space group I-43d (quoted by Shein and Ivanovskii, arXiv:1009.4282, 2010).", "A measured gap includes the effects of vibrations and of spin–orbit coupling, which usually narrow it, and an optical one is lower again by the exciton's binding. Where the gap is indirect, a value that isn't said to be direct or indirect may be the lowest direct gap.", "Measured: band gap 0.43 eV (experimental value quoted from the Gmelin handbook).", "Measured: band gap 0.39 eV (experimental value quoted from Schoenes et al.)."], "notes_on_the_results": {"notes": ["With a gap as narrow as this crystal's, r²SCAN+rVV10 can put the wrong valley lowest, as it does in Ge.", "Through its 8 As, Th shares faces with 8 Th, edges with 4 Th, and corners with 8 Th.", "The relaxed crystal is itself among the listed phases, one from the Materials Project, and the Materials Project or the COD lists a sample in its space group.", "No moments survive from a start with parallel spins.", "The band gap is indirect, from a point near k = (0.38, 0, 0) to Γ. At their nearest, the two edges' k-points lie 0.27 Å⁻¹ apart. The least direct gap lies at Γ. Here k is in the reciprocal axes of the conventional cell.", "At its size, the gap in r²SCAN+rVV10 is typically 20 to 40% too narrow, by our tests, and can be under half the real one."]}, "run_times": {"relaxation_and_ground_state": ["Our DFT code, r²SCAN+rVV10 single point, 4 runs (14 atoms): from 11 s (32 k-points) to 31 s (6×6×6 k-mesh) on 4 vCPUs (AMD EPYC), summing to 87 s.", "Our DFT code, r²SCAN+rVV10 relaxation (14 atoms, 4×4×4 k-mesh, 5 steps): 15 s on 16 vCPUs (AMD EPYC).", "Our DFT code, r²SCAN+rVV10 single point with band energies (14 atoms, 4×4×4 k-mesh, bands at 33 k-points): 14 s on 16 vCPUs (AMD EPYC).", "Our DFT code, r²SCAN+rVV10 single point with band energies, 2 runs (14 atoms, 4×4×4 k-mesh): 22 s (bands at 11 k-points) and 23 s (bands at 7 k-points) on 4 vCPUs (AMD EPYC).", "Our DFT code, r²SCAN+rVV10+SOC single point with band energies, 2 runs (14 atoms, 32 k-points): 23 s (bands at 8 k-points) and 38 s (with a search for the band edges over many further k-points) on 16 vCPUs (AMD EPYC).", "Together these used 33 vCPU-minutes."]}}